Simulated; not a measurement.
{"formula": "Ge3AsTe4", "space_group": "Imm2", "property": "relaxed structure and formation energy", "method": {"name": "r²SCAN+rVV10", "program": "dft", "known_error": "On compounds with a large volume per atom in our tests, it missed measured formation enthalpies by 0.06 eV per atom and volumes by 1.7% on average. Its competing phases and elements may have used one too. Put on one zero, their energies agreed within 0.13 meV per atom in nine of ten, but about one magnetic run in fifty ended in another state."}, "notes": ["A learned potential took the relaxation's first steps, and DFT finished it. No distortion of lower symmetry was looked for, except any that an order of spins or orbitals brings, so the crystal may be unstable against one.", "The values with spin–orbit coupling rest on a further run, with no atom moved. All the others leave it out.", "The hull is built from a list of measured and predicted phases of these elements, in the same method. Most of those were relaxed by a learned potential and then loosely by DFT, which in a few left the potential's cell as it was.", "The states at the Fermi level are averaged over about 0.1 eV.", "A label such as Ge1 counts that element's sites, in the structure's order.", "The formation energy is relative to diamond Ge, grey As and trigonal Te.", "Our list of phases has no other structure of this formula, so none was compared."], "structure": {"cell": {"a": 5.93, "b": 11.799, "c": 5.961}, "sites": [["Ge", "2a", 0, 0, 0], ["Ge", "4d", 0, 0.2502, 0.499], ["As", "2b", 0, 0.5, 0.0174], ["Te", "2a", 0, 0, 0.5313], ["Te", "2b", 0, 0.5, 0.519], ["Te", "4d", 0, 0.2504, 0.0312]], "relaxed_in": "r²SCAN+rVV10", "before_relaxation": {"source": "a calculated one from the Alexandria database", "space_group": "Imm2", "cell": {"a": 6.004, "b": 11.834, "c": 6.037}, "sites": [["Ge", "2a", 0, 0, 0], ["Ge", "4d", 0, 0.2501, 0.4999], ["As", "2b", 0, 0.5, 0.0149], ["Te", "2a", 0, 0, 0.5248], ["Te", "2b", 0, 0.5, 0.5151], ["Te", "4d", 0, 0.2542, 0.0251]]}}, "values": {"formation_energy_eV_per_atom": 0.03, "energy_above_hull_meV_per_atom": 84, "cohesive_energy_eV_per_atom": 3.13, "band_gap_eV": 0.0, "states_at_fermi_level_per_eV_per_atom": 0.32, "unenhanced_sommerfeld_coefficient_mJ_per_K2_per_mol_of_atoms": 0.75, "density_g_per_cm3": 6.4, "volume_Å3_per_atom": 26.06, "magnetic_order": "none", "formation_energy_with_spin_orbit_eV_per_atom": 0.036, "band_gap_with_spin_orbit_eV": 0.0, "states_at_fermi_level_with_spin_orbit_per_eV_per_atom": 0.32, "dimensions_of_bonding": 3, "is_polar": true, "nearest_neighbours_Å": {"Ge–Te": 2.79, "As–Te": 2.95}, "neighbours": {"Ge1": "6 Te at 2.79 to 3.17 Å [GeTe₆ octahedron, uneven bonds, angles 86 to 94°]", "Ge2": "6 Te at 2.79 to 3.17 Å [GeTe₆ octahedron, uneven bonds, angles 86 to 94°]", "As": "6 Te (2 at 2.95, 3 at 2.97 and 1 at 2.99 Å)", "Te1": "4 Ge (1 at 2.79, 2 at 2.96 and 1 at 3.17 Å) and 2 As at 2.97 Å", "Te2": "4 Ge (2 at 2.95 and 2 at 2.97 Å) and 2 As at 2.97 and 2.99 Å", "Te3": "5 Ge at 2.79 to 3.17 Å and 1 As at 2.95 Å"}, "lowest_mixture_of_other_formulas": [{"formula": "GeTe", "space_group": "R-3m", "share_of_atoms": 0.625, "formation_energy_eV_per_atom": -0.069, "structure_is_from": "Alexandria"}, {"formula": "GeAs2", "space_group": "Pbam", "share_of_atoms": 0.188, "formation_energy_eV_per_atom": -0.059, "structure_is_from": "the Materials Project"}, {"formula": "Te", "share_of_atoms": 0.188}], "energy_above_that_mixture_meV_per_atom": 84}, "notes_on_the_results": {"notes": ["No lower state came from starting with parallel or opposed spins. The first, coarse run had moments, which died in the relaxation."]}, "run_times": {"relaxation_and_ground_state": ["The learned potential PET-MAD, first guess at the structure, which DFT may not use (8 atoms): 10 s on 4 vCPUs (AMD EPYC).", "r²SCAN+rVV10 single point, 5 runs (8 atoms): from 12 s (144 k-points, light settings) to 34 s (144 k-points, spin-polarised, light settings) on 4 vCPUs (AMD EPYC), summing to 1.9 min.", "r²SCAN+rVV10 single point, 4 runs (16 atoms, spin-polarised, light settings): from 15 s (72 k-points) to 31 s (108 k-points) on 16 vCPUs (AMD EPYC), summing to 83 s.", "r²SCAN+rVV10 relaxation, 3 runs (8 atoms): from 30 s (432 k-points, 8 steps) to 34 s (200 k-points, spin-polarised, 9 steps) on 16 vCPUs (AMD EPYC), summing to 95 s.", "r²SCAN+rVV10 single point with band energies (8 atoms, 240 k-points, bands at 185 k-points): 16 s on 16 vCPUs (AMD EPYC).", "r²SCAN+rVV10 single point with density of states (8 atoms, 5×5×5 k-mesh, 10×10×10 k-mesh for the density of states): 11 s on 16 vCPUs (AMD EPYC).", "r²SCAN+rVV10+SOC single point with density of states (8 atoms, 5×5×5 k-mesh, 10×10×10 k-mesh for the density of states): 53 s on 16 vCPUs (AMD EPYC).", "Together these used 77 vCPU-minutes."]}}